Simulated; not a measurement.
{"formula": "Y4PdZn2Al", "space_group": "R-3m", "property": "Bader charges", "method": {"name": "r²SCAN, with Bader's analysis of the density", "program": "our DFT code", "known_error": "In our tests on over 100 crystals, our DFT code's and VASP's mean charges of an element differed by 0.01 e in the median, and by about 0.3 e at most, in perchlorates, where our DFT code's match a calculation with all the electrons."}, "notes": ["Sites are numbered by element in the order of the structure's list, and are given only where an element's atoms differ by 0.05 e or more.", "A Bader charge is not an oxidation state: in a salt it's usually smaller, and in an alloy it also counts how the atoms share the space.", "Our own script averages the atoms' charges, and gives any maximum of the density on a bond between two like atoms of a non-metal or metalloid to those atoms.", "Electrons between the atoms, as in an electride, count as an atom's unless the density has a maximum there."], "structure": {"cell": {"a": 5.036, "c": 24.603}, "sites": [["Y", "6c", 0, 0, 0.1215], ["Y", "6c", 0, 0, 0.3722], ["Pd", "3a", 0, 0, 0], ["Zn", "6c", 0, 0, 0.2454], ["Al", "3b", 0, 0, 0.5]], "relaxed_in": "r²SCAN", "starting_structure": "a calculated one from the Alexandria database"}, "values": {"mean_charges_e": {"Y": 1.5, "Pd": -2.05, "Zn": -1.25, "Al": -1.44}, "charges_of_unlike_sites_e": {"Y1": 1.46, "Y2": 1.54}, "mean_basin_volumes_Å3": {"Y": 17.0, "Pd": 31.1, "Zn": 25.7, "Al": 29.6}}, "ground_state": {"method": "r²SCAN", "program": "our DFT code", "energy_above_hull_meV_per_atom": 16, "magnetic_order": "none"}, "run_times": {"this_property": ["Our DFT code, r²SCAN single point with Bader charges (8 atoms, 500 k-points): 19 s on 4 vCPUs (AMD EPYC)."]}}